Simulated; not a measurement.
{"material": "amorphous SiO₂/largely crystalline HfO₂ with an oxide layer of 50% Ta and 50% Zr, at 10.9×10¹⁴ cations/cm²", "family": "thinner and thicker dipole layers between amorphous silica and largely crystalline hafnia", "design": {"dopant": "Ta", "codopant": "Zr", "share": 50, "cations": 12}, "added_cations_1e14_per_cm2": {"Ta": 5.44, "Zr": 5.44}, "method": "Learned potentials made this structure. NEP89 quenched the two films, and PET-MAD relaxed them, and then, with every mass set to 25 u, melted the middle of the stack at 5000 K, held it at 3200 K for 4.5 ps, cooled it to 1400 K in 9 ps and then to 100 K, and relaxed it. r²SCAN at 500 eV (PAW, Γ point, dipole correction) then relaxed it for up to 12 steps, towards 0.12 eV/Å. Atoms tagged 0 stayed where the potentials put them, and those tagged 2 moved as one body. The undoped stacks' and crystalline oxides' values were calculated beforehand in the DFT code, with the same PAW files. A threshold shift is the vacuum step of a blank, which is the same stack with a layer of HfO₂, less this stack's. The blank's layer has as many cations as this one. What HSE06 adds to the blank is taken from a blank with eight. No cell was tested for whether bonds still join the silica to the hafnia.", "check_against_measurements": "At this dose the method failed its check. With La, Al and Y, mean shifts from the blank were 0.37 V off, where predicting no shift gives 0.29, though the three came out in the measured order. From the stack with no layer, which wasn't the check's zero, they were 0.20 V off. The measured values were interpolated or scaled from other doses, and the other elements and quantities are unchecked at this one. Measured with Ta alone, in other stacks: about +0.1 V from a cap of unknown dose (Sato et al., VLSI Symposium 2008). No measured shift was compared for Zr.", "limits": "There is no silicon channel, gate metal or fixed charge, and the layer was put at the interface by hand. The potentials have no explicit long-range electrostatics. PET-MAD's energies favour large dipoles more than r²SCAN's do, so it probably exaggerates differences between layers. The slab's free faces can set its gap. The melt's height is fixed by an assumed volume for each oxide, which the added thickness mostly repeats.", "note": "This is one small glass. Its step scatters from glass to glass by 0.6 to 1.2 V, depending on the layer, so only the mean of many is a prediction. A state's shares are as the DFT code divides it among the atoms, and another division would give other shares.", "zero_of_the_shifts": "The blank only adds HfO₂ to HfO₂, which should shift nothing, yet its vacuum step lies 0.41 ± 0.05 V from that of the stack with no layer, for an unknown cause. So the zero of these shifts is unsure by about that much, and those from the blank were mostly more negative than the measured ones. This layer's mean shift is negative from the blank and positive from the stack with no layer, so the calculation doesn't show which way it moves a threshold.", "threshold_shift_of_all_cells_V": {"mean": -0.177, "standard_error": 0.065, "cells": 128, "mean_from_the_stack_with_no_layer": 0.232}, "r2SCAN": {"vacuum_step_hafnia_less_silica_eV": -1.597, "slab_gap_eV": 4.132, "highest_filled_state_shares": {"O": 0.93, "Si": 0.0, "Hf": 0.02, "Ta": 0.01, "Zr": 0.05}, "lowest_empty_state_shares": {"O": 0.34, "Si": 0.0, "Hf": 0.12, "Ta": 0.39, "Zr": 0.16}, "threshold_shift_V": 0.126, "largest_force_left_eV_per_angstrom": 0.499, "dopants": {"Ta": {"effective_coordination_number": 5.44, "oxygen_bond_angstrom": 1.971, "share_of_its_oxygens_on_Si": 0.17, "share_of_its_oxygens_on_Hf": 0.45}, "Zr": {"effective_coordination_number": 5.15, "oxygen_bond_angstrom": 2.085, "share_of_its_oxygens_on_Si": 0.12, "share_of_its_oxygens_on_Hf": 0.52}}, "Si_O_Si_bridges": 43, "oxygens_on_one_Si": 10, "O_O_bonds": 0}, "structure_from_the_learned_potentials": {"cell_angstrom": [10.5, 10.5, 31.0], "elements": "O O O O O Si Si O Si Si Si O Si Si O O O Si O Si Si O O Si Si Si O O O O O Si O O O O O O O O Si O O O Si O O O O O O O O Si O O O Si Si O Si Si Si O Si O Si O O O O O Hf O O O Hf O Hf O O O O O O O Hf O O O Hf Hf O O O O Hf O O O O O O Hf Hf O Hf O Hf O O Hf O O Hf Hf O O Hf O Hf O Hf O Hf O Hf O O Hf O Hf O O Hf O O O O O O O Hf Hf O Ta O O O Zr Ta O O O O O Ta Zr O Ta O O O Zr O O O O O O O O O Ta Zr Ta O Zr O O O O Zr", "tags": "101011000000111100101101001100010011001110100001010111001011010010110110211222221212112212212221212111111112222111222112211211122212121221211211111111111111111111111111111111111111111", "positions_angstrom": [[9.409, 7.42, 10.229], [6.463, 9.793, 5.302], [5.523, 6.538, 13.4], [7.145, 3.904, 5.683], [3.007, 6.388, 12.567], [9.262, 0.843, 9.02], [5.062, 9.721, 6.14], [4.737, 3.018, 6.226], [2.286, 0.317, 6.219], [1.471, 7.931, 7.488], [6.609, 5.971, 8.575], [3.157, 4.156, 7.956], [9.614, 6.449, 13.317], [8.522, 6.133, 10.665], [1.176, 8.172, 9.088], [8.881, 5.931, 14.653], [5.326, 6.929, 8.2], [5.747, 4.28, 6.417], [9.774, 8.041, 13.522], [3.699, 2.698, 7.415], [0.008, 8.622, 10.118], [2.09, 5.157, 10.496], [3.79, 0.089, 5.583], [1.93, 5.305, 12.124], [8.681, 3.822, 6.25], [6.807, 9.943, 8.569], [9.733, 9.976, 9.713], [4.491, 8.338, 11.7], [4.597, 8.189, 6.03], [6.177, 4.528, 7.968], [0.676, 4.201, 8.594], [3.961, 1.839, 10.161], [8.748, 3.639, 7.87], [8.982, 10.395, 5.363], [8.378, 6.163, 12.27], [6.984, 6.085, 10.127], [1.889, 9.407, 6.931], [8.011, 6.479, 7.854], [9.727, 2.198, 9.79], [7.636, 0.805, 8.939], [2.142, 4.057, 9.293], [4.516, 2.015, 8.634], [5.686, 1.654, 15.135], [9.978, 0.842, 7.579], [9.97, 1.032, 5.963], [5.452, 10.163, 7.679], [8.366, 7.775, 5.54], [2.51, 2.625, 10.032], [2.732, 6.909, 7.236], [0.626, 9.015, 11.568], [0.962, 0.732, 5.355], [3.31, 1.598, 13.586], [3.958, 0.214, 10.444], [10.475, 9.4, 13.007], [9.45, 2.54, 5.603], [2.49, 1.681, 7.093], [3.62, 8.212, 14.274], [7.912, 9.303, 5.881], [5.072, 9.712, 11.111], [6.262, 9.384, 10.015], [9.066, 6.73, 6.594], [4.197, 7.382, 13.004], [4.341, 6.862, 6.891], [4.889, 5.607, 5.986], [2.781, 3.09, 14.086], [9.337, 5.275, 5.913], [9.73, 3.693, 9.14], [5.588, 0.038, 12.468], [0.046, 7.358, 6.924], [0.46, 5.802, 12.673], [9.229, 4.747, 10.241], [7.828, 9.237, 7.514], [9.658, 9.378, 24.158], [6.162, 2.863, 18.017], [3.341, 5.387, 19.809], [0.27, 0.629, 23.879], [6.989, 7.628, 25.249], [5.838, 2.378, 25.688], [4.398, 2.376, 24.169], [3.03, 9.37, 25.631], [1.255, 0.663, 19.883], [0.585, 5.879, 25.694], [3.399, 2.991, 19.588], [5.838, 5.882, 25.688], [8.869, 4.385, 19.869], [6.836, 5.979, 21.742], [6.99, 4.129, 25.254], [3.028, 5.873, 25.642], [8.346, 8.873, 17.454], [0.271, 4.127, 23.882], [9.655, 2.379, 24.161], [2.766, 7.522, 21.607], [2.992, 0.627, 23.683], [5.518, 4.126, 23.873], [3.029, 2.369, 25.647], [0.597, 0.712, 16.857], [9.656, 5.879, 24.157], [4.248, 9.522, 21.984], [0.586, 2.376, 25.698], [6.072, 4.153, 20.263], [4.183, 2.35, 21.931], [0.799, 7.624, 15.998], [9.182, 0.216, 19.96], [5.323, 2.281, 20.044], [0.167, 5.881, 20.488], [1.598, 5.79, 21.939], [0.205, 9.272, 20.438], [5.519, 7.625, 23.863], [4.401, 5.875, 24.168], [2.995, 7.614, 23.683], [8.277, 2.382, 25.626], [8.038, 7.629, 21.569], [6.832, 2.306, 21.625], [1.591, 2.322, 21.799], [1.738, 7.624, 25.268], [1.736, 4.124, 25.274], [8.246, 4.128, 23.669], [9.349, 5.857, 22.045], [5.345, 6.071, 20.26], [8.245, 0.633, 23.669], [6.986, 0.629, 25.252], [6.813, 9.366, 21.752], [2.747, 0.676, 21.559], [8.277, 9.379, 25.619], [2.748, 4.034, 21.528], [1.706, 9.417, 21.81], [7.919, 0.594, 21.531], [2.993, 4.116, 23.69], [0.587, 9.376, 25.696], [4.402, 9.375, 24.16], [9.345, 2.351, 21.807], [1.738, 0.624, 25.27], [6.525, 4.435, 15.987], [0.274, 7.629, 23.874], [7.765, 4.145, 21.573], [5.838, 9.378, 25.682], [8.278, 5.882, 25.621], [4.168, 7.819, 20.165], [8.248, 7.626, 23.667], [9.39, 9.32, 22.051], [4.166, 5.85, 22.065], [5.516, 0.628, 23.867], [0.004, 2.337, 20.137], [2.145, 8.907, 15.36], [4.282, 3.654, 14.508], [5.209, 1.722, 13.21], [0.218, 9.182, 18.36], [8.65, 1.041, 15.893], [3.71, 4.441, 17.08], [0.024, 2.655, 16.275], [5.071, 3.025, 16.34], [6.691, 7.772, 19.963], [1.062, 4.069, 20.179], [1.412, 2.832, 17.96], [6.061, 5.957, 18.321], [3.924, 0.366, 19.814], [5.388, 9.396, 20.288], [7.755, 4.384, 17.96], [6.453, 0.538, 19.945], [6.781, 7.729, 17.747], [1.328, 7.556, 20.192], [0.905, 5.767, 18.284], [5.562, 9.066, 18.28], [10.213, 7.359, 17.593], [3.88, 1.803, 17.104], [9.865, 2.665, 14.177], [2.216, 3.873, 12.792], [7.147, 2.275, 13.162], [2.849, 9.726, 16.971], [9.412, 2.126, 18.397], [1.725, 3.128, 15.286], [6.413, 7.42, 15.939], [4.818, 2.457, 11.421], [2.441, 4.429, 18.4], [6.863, 5.948, 14.729], [8.581, 1.44, 14.049], [9.193, 4.045, 16.717], [2.459, 0.816, 18.023], [9.396, 7.549, 20.042], [9.277, 0.039, 12.978], [8.417, 6.368, 17.715], [1.077, 9.913, 14.048], [9.346, 0.169, 17.776]]}, "structure_after_r2SCAN": {"cell_angstrom": [10.5, 10.5, 31.0], "elements": "O O O O O Si Si O Si Si Si O Si Si O O O Si O Si Si O O Si Si Si O O O O O Si O O O O O O O O Si O O O Si O O O O O O O O Si O O O Si Si O Si Si Si O Si O Si O O O O O Hf O O O Hf O Hf O O O O O O O Hf O O O Hf Hf O O O O Hf O O O O O O Hf Hf O Hf O Hf O O Hf O O Hf Hf O O Hf O Hf O Hf O Hf O Hf O O Hf O Hf O O Hf O O O O O O O Hf Hf O Ta O O O Zr Ta O O O O O Ta Zr O Ta O O O Zr O O O O O O O O O Ta Zr Ta O Zr O O O O Zr", "tags": "101011000000111100101101001100010011001110100001010111001011010010110110211222221212112212212221212111111112222111222112211211122212121221211211111111111111111111111111111111111111111", "positions_angstrom": [[9.438, 7.396, 10.293], [6.463, 9.793, 5.302], [5.698, 6.462, 13.261], [7.145, 3.904, 5.683], [3.159, 6.426, 12.518], [9.247, 0.83, 9.014], [5.062, 9.721, 6.14], [4.737, 3.018, 6.226], [2.286, 0.317, 6.219], [1.471, 7.931, 7.488], [6.609, 5.971, 8.575], [3.157, 4.156, 7.956], [9.899, 6.386, 13.285], [8.551, 6.102, 10.687], [1.167, 8.159, 9.074], [9.246, 5.829, 14.63], [5.326, 6.929, 8.2], [5.747, 4.28, 6.417], [9.964, 7.984, 13.421], [3.699, 2.698, 7.415], [0.006, 8.618, 10.099], [2.22, 5.15, 10.451], [3.79, 0.089, 5.583], [2.172, 5.268, 12.081], [8.681, 3.822, 6.25], [6.807, 9.943, 8.569], [9.675, 9.93, 9.669], [4.623, 8.352, 11.666], [4.597, 8.189, 6.03], [6.177, 4.528, 7.968], [0.676, 4.201, 8.594], [3.989, 1.828, 10.138], [8.748, 3.639, 7.87], [8.982, 10.395, 5.363], [8.525, 6.077, 12.33], [7.015, 6.075, 10.138], [1.889, 9.407, 6.931], [8.011, 6.479, 7.854], [9.744, 2.176, 9.782], [7.619, 0.82, 8.932], [2.156, 4.037, 9.28], [4.516, 2.015, 8.634], [6.686, 1.525, 14.78], [9.978, 0.842, 7.579], [9.97, 1.032, 5.963], [5.452, 10.163, 7.679], [8.366, 7.775, 5.54], [2.532, 2.606, 10.043], [2.732, 6.909, 7.236], [0.687, 9.079, 11.483], [0.962, 0.732, 5.355], [3.748, 1.45, 13.343], [4.041, 0.222, 10.467], [10.594, 9.402, 12.956], [9.45, 2.54, 5.603], [2.49, 1.681, 7.093], [3.884, 8.256, 14.196], [7.912, 9.303, 5.881], [5.188, 9.713, 11.076], [6.318, 9.302, 9.961], [9.066, 6.73, 6.594], [4.393, 7.368, 12.948], [4.341, 6.862, 6.891], [4.889, 5.607, 5.986], [3.257, 2.914, 13.875], [9.337, 5.275, 5.913], [9.734, 3.67, 9.137], [5.936, 0.065, 12.276], [0.046, 7.358, 6.924], [0.671, 5.681, 12.594], [9.239, 4.72, 10.244], [7.828, 9.237, 7.514], [10.492, 9.062, 23.805], [6.808, 2.536, 17.663], [4.082, 5.103, 19.458], [1.105, 0.312, 23.526], [7.824, 7.312, 24.896], [6.673, 2.062, 25.335], [5.233, 2.06, 23.816], [3.864, 9.054, 25.278], [2.021, 0.32, 19.573], [1.42, 5.562, 25.341], [4.2, 2.701, 19.232], [6.673, 5.565, 25.335], [9.698, 4.07, 19.53], [7.624, 5.672, 21.387], [7.825, 3.813, 24.901], [3.863, 5.557, 25.289], [9.016, 8.558, 17.078], [1.106, 3.81, 23.529], [10.49, 2.062, 23.808], [3.516, 7.176, 21.267], [3.827, 0.31, 23.33], [6.353, 3.81, 23.519], [3.864, 2.053, 25.294], [1.369, 0.353, 16.499], [10.491, 5.562, 23.804], [5.082, 9.292, 21.651], [1.421, 2.06, 25.345], [6.999, 3.882, 19.775], [5.004, 2.072, 21.584], [1.29, 7.429, 15.648], [9.916, -0.173, 19.598], [6.119, 2.007, 19.76], [0.94, 5.565, 20.144], [2.373, 5.471, 21.618], [0.992, 8.948, 20.077], [6.354, 7.308, 23.51], [5.236, 5.558, 23.815], [3.83, 7.298, 23.33], [9.112, 2.066, 25.273], [8.824, 7.327, 21.215], [7.641, 2.05, 21.302], [2.408, 2.012, 21.449], [2.573, 7.308, 24.914], [2.571, 3.807, 24.921], [9.081, 3.812, 23.316], [10.138, 5.539, 21.703], [6.1, 5.779, 19.929], [9.08, 0.316, 23.316], [7.821, 0.313, 24.899], [7.634, 9.072, 21.417], [3.531, 0.354, 21.227], [9.112, 9.063, 25.266], [3.542, 3.731, 21.188], [2.524, 9.085, 21.454], [8.736, 0.318, 21.184], [3.828, 3.8, 23.337], [1.422, 9.06, 25.342], [5.238, 9.058, 23.807], [10.165, 2.018, 21.435], [2.573, 0.308, 24.917], [7.134, 4.236, 15.68], [1.109, 7.313, 23.52], [8.606, 3.866, 21.22], [6.673, 9.062, 25.328], [9.113, 5.566, 25.268], [4.955, 7.529, 19.898], [9.083, 7.31, 23.313], [10.215, 8.991, 21.703], [4.959, 5.496, 21.707], [6.351, 0.312, 23.514], [0.833, 2.057, 19.747], [2.418, 8.981, 15.258], [4.876, 3.376, 14.195], [5.676, 1.824, 12.875], [0.911, 8.797, 18.011], [9.273, 0.847, 15.752], [4.41, 4.112, 16.742], [0.526, 2.348, 16.013], [5.774, 2.763, 16.056], [7.442, 7.477, 19.629], [1.872, 3.782, 19.859], [2.115, 2.51, 17.737], [6.595, 5.748, 17.946], [4.726, 0.126, 19.493], [6.19, 9.117, 19.988], [8.297, 4.207, 17.715], [7.244, 0.279, 19.652], [7.409, 7.493, 17.4], [2.097, 7.231, 19.858], [1.606, 5.462, 17.934], [6.278, 8.869, 18.002], [10.798, 7.015, 17.261], [4.546, 1.453, 16.526], [10.064, 2.61, 14.083], [2.652, 3.865, 12.711], [7.528, 2.445, 12.671], [3.478, 9.407, 16.872], [10.23, 1.732, 18.077], [2.237, 2.93, 15.096], [6.909, 7.255, 15.62], [5.029, 2.517, 11.211], [3.132, 4.142, 18.068], [7.206, 5.783, 14.376], [8.676, 1.472, 13.974], [9.841, 3.789, 16.628], [3.259, 0.566, 17.761], [10.154, 7.209, 19.68], [9.342, -0.01, 12.994], [8.968, 6.117, 17.499], [1.252, 9.904, 13.921], [10.076, -0.193, 17.432]]}, "run_times": ["melt and quench of 2 cells with the learned potential PET-MAD, 64 runs (183 atoms): 2,191 to 5,471 s each on 4 vCPUs (AMD EPYC, Intel Xeon).", "r²SCAN relaxation, 128 runs (183 atoms): 156 to 1,100 s each on 16 vCPUs (AMD EPYC, Intel Xeon).", "HSE06 single point, 4 runs (183 atoms): 549 to 808 s each on 16 vCPUs (AMD EPYC)."]}